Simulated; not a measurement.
{"title": "PH₂C(CH₃)₃(g) → PHC(CH₃)₃* + H*, at neighbouring atoms of two dimers in one row (bare Ge and bare Ge) on Ge(001)-2×1", "sort": "dissociative adsorption", "process": "epitaxy on Ge from the vapour, or its doping, pretreatment or contamination", "equation": "PH₂C(CH₃)₃(g) → PHC(CH₃)₃* + H*", "surface": "Ge(001)-2×1: rows of dimers, eight to a cell. It is clean. The site is neighbouring atoms of two dimers in one row (Ge and Ge), which are bare. In the equation, * marks a group on the surface.", "molecules": ["tert-butylphosphine"], "series": [{"series": "dissociative adsorption, as the reaction changes (crystal: Ge; face: (001)-2×1; cover of the other sites: none; at neighbouring atoms of two dimers in one row (bare Ge and bare Ge))", "what_changes": "the reaction", "here": "PH₂C(CH₃)₃(g) → PHC(CH₃)₃* + H*"}, {"series": "dissociative adsorption, as the crystal changes (reaction: PH₂C(CH₃)₃(g) → PHC(CH₃)₃* + H*; face: (001)-2×1; cover of the other sites: none; site: neighbouring atoms of two dimers in one row)", "what_changes": "the crystal", "here": "Ge, at neighbouring atoms of two dimers in one row (bare Ge and bare Ge)"}, {"series": "dissociative adsorption, as the site changes (reaction: PH₂C(CH₃)₃(g) → PHC(CH₃)₃* + H*; crystal: Ge; face: (001)-2×1; cover of the other sites: none)", "what_changes": "the site", "here": "at neighbouring atoms of two dimers in one row (bare Ge and bare Ge)"}], "method": {"slab": "The slab has 7 atomic layers, and was built at the bulk's r²SCAN+rVV10 lattice constants. Its lowest two layers are held, as is the underside's ending of H. The top's reconstruction and cover were chosen, and weren't tested against others. For this record DFT relaxed all but the 64 held atoms of the slab's 144 (Ge₁₁₂H₃₂), in a periodic cell of 16.00 by 16.00 Å at 90° (2.56 nm²) that is 27.5 Å high.", "dft": "Plane-wave PAW DFT in our DFT code, with a cutoff of 510 eV (around which the plane waves fade out), the single k-point (0.25, 0.25), Gaussian smearing of 0.02 eV and a dipole correction. Each gas is one molecule in a box, at the same cutoff. Structures were converged on r²SCAN+rVV10's own forces, to 0.03 eV/Å unless a doubt says otherwise, by our optimiser, in which a learned potential only chooses the next point. Each energy is then a single point with a search for lower electronic states, magnetic ones included. The values in HSE06-D3(BJ), rev-vdW-DF2 and RPBE are such single points on r²SCAN+rVV10's structures, and not those methods' own minima or saddles. RPBE has no dispersion term, so can put a state that dispersion binds, as it does a large adsorbed molecule, far too high.", "search": "Paths were searched with the potential PET-MAD (PET-MAD-S 1.6, learned from r²SCAN without spin), with D3(BJ) added. From 2 choices of reacting atoms it relaxed 112 poses with the bonds half made, tried to climb from 16 of them to saddles, and drove the bonds from 10 other starts, and found 23 paths, repeats included. 4 of the lowest paths were then tried in DFT. The record gives one that runs downhill from the gas if there is one, and otherwise the lowest, preferring those without side reactions. Each saddle has a negative curvature in DFT, and was followed down on both sides. A lower path, or another reaction altogether, may exist. Any barrier between the gas and the path's start wasn't searched for in DFT.", "zero_point_terms": "They are harmonic, from the vibrations of 11 atoms at and around the reacting bonds, with all the others held. Each is for r²SCAN+rVV10's own states, and needn't suit a method whose value is between others. None is given for a value whose free molecule isn't wholly among those atoms.", "warnings": "The optimiser's points go through the program's interface for dynamics, which can warn of a trajectory's energy whenever the search jumps to an unrelated structure. A real change of electronic state at a given structure shows against its single point, and is then listed as a doubt."}, "known_errors": ["This sort of step missed our check against measurements. Against 3 measured activation energies of hydrides' and HCl's sticking on Si(001) and Ge(001), with zero-point terms added and the lowest of our mechanisms for each, r²SCAN+rVV10 was off by 0.33 eV on average (98% of their mean size), and too low in each. On the same structures the error was 0.26 eV (77%) in HSE06-D3(BJ), 0.21 eV (62%) in rev-vdW-DF2, 0.19 eV (57%) in RPBE. An apparent activation energy of sticking is only a rough measure of the saddle's energy from the gas.", "In 94 random steps of this kind, a second search with two to four times the tries found a path more than 0.1 eV lower, or one with no barrier, in 6, where barriers averaged 1.0 eV. Six slower ones hadn't ended, and neither search can find a mechanism that wasn't among its routes.", "On our structures, mostly of non-metals, VASP's single points repeated 133 of r²SCAN+rVV10's barriers to 0.008 eV on average (1% of their mean size), and 159 reaction energies to 0.012 eV (1%). A finer k-mesh moved such values by under 0.01 eV on average (under 1%), and by 0.17 eV at most.", "Energies are electronic ones, extrapolated to no smearing, with no zero-point, thermal or entropy terms and no spin–orbit coupling. They hold for this slab and coverage, and the slab's size wasn't varied for this case."], "reacting_bonds": {"site_and_mechanism": "PHC(CH₃)₃ goes to a surface Ge atom and H to the other", "bonds_to_form": ["P145–Ge11", "H159–Ge15"], "bonds_to_break": ["P145–H159"]}, "outcome": "One saddle was found on the path.", "values": [{"quantity": "barrier", "definition": "The energy of the saddle less that of the path's start.", "eV": {"r²SCAN+rVV10": 0.83, "HSE06-D3(BJ)": 0.95, "rev-vdW-DF2": 0.82, "RPBE": 0.87}, "agreement": "The slab's 3 methods with dispersion span 0.13 eV, or 16% of r²SCAN+rVV10's value.", "zero_point_term_to_add_eV": {"r²SCAN+rVV10": -0.13}}, {"quantity": "saddle's energy from the gas", "definition": "The energy of the saddle less that of the reactants apart. It's negative where the saddle lies below the gas's level.", "eV": {"r²SCAN+rVV10": -0.73, "HSE06-D3(BJ)": -0.73, "rev-vdW-DF2": -0.42, "RPBE": 0.48}, "agreement": "The slab's 3 methods with dispersion agree on the sign, and span 0.31 eV, or 42% of r²SCAN+rVV10's value. RPBE, without dispersion, has the opposite sign to r²SCAN+rVV10."}, {"quantity": "reverse barrier", "definition": "The energy of the saddle less that of the path's end.", "eV": {"r²SCAN+rVV10": 0.75, "HSE06-D3(BJ)": 0.8, "rev-vdW-DF2": 0.67, "RPBE": 0.69}, "agreement": "The slab's 3 methods with dispersion span 0.13 eV, or 17% of r²SCAN+rVV10's value.", "zero_point_term_to_add_eV": {"r²SCAN+rVV10": -0.08}}, {"quantity": "adsorption energy", "definition": "The energy of the path's start less that of the reactants apart. It's negative where the gas binds. In that state Ge11–P145 formed already, though none of the step's bonds has parted. Only places near the reacting sites were searched.", "eV": {"r²SCAN+rVV10": -1.55, "HSE06-D3(BJ)": -1.69, "rev-vdW-DF2": -1.24, "RPBE": -0.39}, "agreement": "The slab's 3 methods with dispersion agree on the sign, and span 0.45 eV, or 29% of r²SCAN+rVV10's value. RPBE, without dispersion, has the same sign as r²SCAN+rVV10."}, {"quantity": "reaction energy", "definition": "The energy of the path's end less that of the reactants apart. It's negative where the step releases energy. The product is the minimum in which this path ends, and may not be the lowest.", "eV": {"r²SCAN+rVV10": -1.47, "HSE06-D3(BJ)": -1.53, "rev-vdW-DF2": -1.09, "RPBE": -0.21}, "agreement": "The slab's 3 methods with dispersion agree on the sign, and span 0.44 eV, or 30% of r²SCAN+rVV10's value. RPBE, without dispersion, has the same sign as r²SCAN+rVV10."}, {"quantity": "reaction energy to the lowest product found", "definition": "The same equation's energy, to the lowest product of a separate search over sites and conformers, which a learned potential proposed and DFT relaxed. No path to that product was calculated. This case's series take this value. Its route or site, before it relaxed: PHC(CH₃)₃ goes to a surface Ge atom and H to the other. In it Ge11 is bonded to H159, Ge23, Ge27 and Ge12; Ge15 is bonded to P145, Ge31, Ge27 and Ge16; P145 is bonded to H160, C146 and Ge15; H159 is bonded to Ge11.", "eV": {"r²SCAN+rVV10": -1.54, "HSE06-D3(BJ)": -1.6, "rev-vdW-DF2": -1.18, "RPBE": -0.42}, "agreement": "The slab's 3 methods with dispersion agree on the sign, and span 0.42 eV, or 27% of r²SCAN+rVV10's value. RPBE, without dispersion, has the same sign as r²SCAN+rVV10."}], "rate_constants": {"about": "log₁₀ of rates in s⁻¹ over one saddle at one site, by harmonic transition-state theory. Each takes its method's energies, and r²SCAN+rVV10's quantum vibrations of the atoms that the zero-point terms cover, with those under 50 cm⁻¹ raised to that. The spread is that of the methods with dispersion. It isn't the whole error, since tunnelling, other paths, anharmonic motion and the other atoms' entropy are left out. None is given where a barrier is too low for the theory, or from a molecule that the method binds by under 3kT. They haven't been checked against measurements, and aren't rates of growth or etching.", "tables": [{"of": "From the path's start over the saddle. The molecule can desorb instead, so this doesn't rank gases by how readily they react.", "rates": [{"celsius": 300, "log10_per_second": {"r²SCAN+rVV10": 6.4, "HSE06-D3(BJ)": 5.3, "rev-vdW-DF2": 6.5, "RPBE": 6.1}, "spread_in_decades": 1.2}, {"celsius": 400, "log10_per_second": {"r²SCAN+rVV10": 7.4, "HSE06-D3(BJ)": 6.5, "rev-vdW-DF2": 7.4, "RPBE": 7.1}, "spread_in_decades": 0.9}, {"celsius": 500, "log10_per_second": {"r²SCAN+rVV10": 8.1, "HSE06-D3(BJ)": 7.3, "rev-vdW-DF2": 8.2, "RPBE": 7.8}, "spread_in_decades": 0.9}]}, {"of": "Backwards from the path's end over the saddle.", "rates": [{"celsius": 300, "log10_per_second": {"r²SCAN+rVV10": 6.9, "HSE06-D3(BJ)": 6.4, "rev-vdW-DF2": 7.5, "RPBE": 7.3}, "spread_in_decades": 1.1}, {"celsius": 400, "log10_per_second": {"r²SCAN+rVV10": 7.8, "HSE06-D3(BJ)": 7.4, "rev-vdW-DF2": 8.3, "RPBE": 8.2}, "spread_in_decades": 0.9}, {"celsius": 500, "log10_per_second": {"r²SCAN+rVV10": 8.5, "HSE06-D3(BJ)": 8.1, "rev-vdW-DF2": 8.9, "RPBE": 8.8}, "spread_in_decades": 0.8}]}]}, "states": {"about": "All of these are r²SCAN+rVV10's, unless a key names another method. An atom's number is its place in the cell, and a bonded neighbour is any atom within about 1.3 times the sum of the covalent radii, which at a saddle can be a mere contact. Energies count from the surface before the step, with any arriving gas far away. An imaginary wavenumber is from DFT's curvature along a direction that the optimiser's model gave, so its size is a lower limit. Stiff vibrations are the harmonic ones above 1300 cm⁻¹, of the atoms around the reacting bonds alone. Bader's charges are left out where their basins were doubtful, and on a slab with covalent bonds between like atoms, where their signs can mislead. Löwdin's are on another scale, and are too positive by the electrons that their orbitals miss, as their mean shows. A slab's gap and edges are those of the whole thin slab at its k-points, surface states and underside included, so they aren't the material's own. Those points omit Γ, so they can overstate even the slab's gap, and serve only to compare states. Where a molecule has no bound empty level, its LUMO is a state of its box. The dipole is the whole cell's, and is positive where its positive end is on top.", "in_order": [{"state": "the surface before the step", "is": "a minimum", "bonded_neighbours_Å": {"Ge11": "Ge27 2.44, Ge23 2.44, Ge12 2.53", "Ge15": "Ge27 2.53, Ge16 2.53, Ge31 2.53"}, "loewdin_charges_e": {"Ge11": 0.2, "Ge15": -0.09, "mean of all atoms": 0.03}, "gap_eV": {"r²SCAN+rVV10": 0.72, "HSE06-D3(BJ)": 1.07}, "band_edges_from_the_vacuum_eV": {"r²SCAN+rVV10": {"highest_filled": -5.14, "lowest_empty": -4.41}, "HSE06-D3(BJ)": {"highest_filled": -5.23, "lowest_empty": -4.15}}, "dipole_e_Å": -0.1}, {"state": "the arriving gas", "is": "a molecule of PC₄H₁₁", "lengths_Å": {"P145–H159": 1.42}, "stiff_vibrations_per_cm": [2367, 2375], "bonded_neighbours_Å": {"P145": "H160 1.42, H159 1.42, C146 1.88", "H159": "P145 1.42"}, "loewdin_charges_e": {"P145": 0.2, "H159": 0.01, "mean of all atoms": 0.03}, "homo_lumo_gap_eV": {"r²SCAN+rVV10": 5.8, "HSE06-D3(BJ)": 6.06}}, {"state": "the path's start", "is": "a minimum", "energy_eV": -1.55, "lengths_Å": {"P145–Ge11": 2.37, "H159–Ge15": 3.75, "P145–H159": 1.41}, "stiff_vibrations_per_cm": [2434, 2453], "bonded_neighbours_Å": {"Ge11": "P145 2.37, Ge23 2.48, Ge27 2.48, Ge12 2.59", "Ge15": "Ge16 2.52, Ge27 2.52, Ge31 2.52", "P145": "H159 1.41, H160 1.41, C146 1.84, Ge11 2.37", "H159": "P145 1.41"}, "loewdin_charges_e": {"Ge11": 0.01, "Ge15": -0.16, "P145": 0.6, "H159": 0.05, "mean of all atoms": 0.03}, "gap_eV": {"r²SCAN+rVV10": 0.72, "HSE06-D3(BJ)": 1.08}, "dipole_e_Å": 0.68}, {"state": "the saddle", "is": "a saddle", "energy_eV": -0.73, "lengths_Å": {"P145–Ge11": 2.34, "H159–Ge15": 1.75, "P145–H159": 1.91}, "angles_deg": {"H159–P145–Ge11": 98, "P145–H159–Ge15": 142}, "imaginary_wavenumber_per_cm": 792, "stiff_vibrations_per_cm": [2382], "bonded_neighbours_Å": {"Ge11": "P145 2.34, Ge27 2.47, Ge23 2.50, Ge12 2.58", "Ge15": "H159 1.75, Ge27 2.48, Ge16 2.49, Ge31 2.50", "P145": "H160 1.42, C146 1.86, Ge11 2.34", "H159": "Ge15 1.75"}, "loewdin_charges_e": {"Ge11": 0.02, "Ge15": -0.05, "P145": 0.33, "H159": 0.02, "mean of all atoms": 0.03}, "gap_eV": {"r²SCAN+rVV10": 0.72, "HSE06-D3(BJ)": 1.07}, "dipole_e_Å": 0.36}, {"state": "the path's end", "is": "a minimum", "energy_eV": -1.47, "lengths_Å": {"P145–Ge11": 2.33, "H159–Ge15": 1.54, "P145–H159": 3.82}, "stiff_vibrations_per_cm": [2062, 2351], "bonded_neighbours_Å": {"Ge11": "P145 2.33, Ge27 2.46, Ge23 2.49, Ge12 2.58", "Ge15": "H159 1.54, Ge31 2.45, Ge27 2.45, Ge16 2.50", "P145": "H160 1.42, C146 1.88, Ge11 2.33", "H159": "Ge15 1.54"}, "loewdin_charges_e": {"Ge11": 0.05, "Ge15": 0.1, "P145": 0.16, "H159": -0.01, "mean of all atoms": 0.03}, "gap_eV": {"r²SCAN+rVV10": 0.71, "HSE06-D3(BJ)": 1.04}, "dipole_e_Å": 0.03}]}, "structures": {"about": "Positions in Å of the reacting groups and the atoms that hold them, with the vacuum along +z. The slab is periodic in its plane, so two bonded atoms may be printed a cell apart. The minima and saddles are r²SCAN+rVV10's.", "the path's start": "Ge11 8.91 8.00 15.13; Ge12 11.43 8.00 15.72; Ge15 8.63 12.00 15.74; Ge16 11.01 12.00 14.90; Ge23 8.12 5.88 14.13; Ge27 8.12 10.12 14.13; Ge31 8.09 13.87 14.13; P145 8.45 8.01 17.46; C146 6.78 8.00 18.23; C147 6.07 6.73 17.77; H148 5.06 6.71 18.18; H149 5.98 6.69 16.68; H150 6.59 5.83 18.10; C151 6.93 8.01 19.76; H152 5.94 8.01 20.21; H153 7.46 7.13 20.11; H154 7.46 8.91 20.10; C155 6.06 9.27 17.75; H156 5.04 9.28 18.15; H157 6.58 10.17 18.08; H158 5.98 9.30 16.66; H159 9.12 9.09 18.06; H160 9.12 6.92 18.06", "the saddle": "Ge11 8.89 8.07 15.30; Ge12 11.43 8.03 15.74; Ge15 8.72 11.92 15.48; Ge16 11.13 11.98 14.86; Ge23 8.10 5.95 14.23; Ge27 8.15 10.03 13.99; Ge31 8.06 13.93 14.16; P145 8.47 9.04 17.38; C146 6.79 8.85 18.16; C147 6.26 7.43 17.96; H148 5.28 7.33 18.44; H149 6.15 7.19 16.90; H150 6.94 6.70 18.41; C151 6.92 9.17 19.65; H152 5.93 9.15 20.11; H153 7.56 8.44 20.15; H154 7.35 10.17 19.81; C155 5.87 9.88 17.48; H156 4.85 9.77 17.86; H157 6.21 10.90 17.68; H158 5.84 9.74 16.40; H159 8.61 10.87 16.87; H160 9.30 8.34 18.30", "the path's end": "Ge11 8.88 7.98 15.42; Ge12 11.44 7.99 15.74; Ge15 8.74 11.99 15.28; Ge16 11.21 11.98 14.90; Ge23 8.12 5.95 14.20; Ge27 8.09 9.93 14.12; Ge31 8.06 14.00 14.06; P145 8.56 8.36 17.70; C146 6.76 8.11 18.16; C147 6.16 6.84 17.57; H148 5.13 6.71 17.90; H149 6.16 6.87 16.47; H150 6.73 5.95 17.87; C151 6.72 8.02 19.69; H152 5.68 7.94 20.03; H153 7.27 7.15 20.06; H154 7.16 8.91 20.16; C155 6.00 9.35 17.70; H156 4.95 9.29 18.00; H157 6.43 10.26 18.13; H158 6.02 9.45 16.61; H159 8.41 12.06 16.78; H160 9.05 7.07 18.06"}, "run_times": ["relaxations with the learned potential PET-MAD and D3(BJ) (144 atoms): 27 s on 8 vCPUs (AMD EPYC).", "r²SCAN+rVV10 relaxation in our DFT code, with the learned potential PET-MAD choosing the steps, 13 runs (144 to 162 atoms): 70 to 1,024 s each on 16 vCPUs (AMD EPYC, Intel Xeon).", "r²SCAN+rVV10 single point in our DFT code, with a search for lower electronic states, 13 runs (144 to 160 atoms): 153 to 1,539 s each on 16 vCPUs (AMD EPYC, Intel Xeon).", "search for the step's paths with the learned potential PET-MAD and D3(BJ) (160 atoms): 3,533 s on 16 vCPUs (AMD EPYC).", "r²SCAN+rVV10 relaxation of a molecule in our DFT code, with the learned potential PET-MAD choosing the steps (16 atoms): 19 s on 8 vCPUs (AMD EPYC).", "r²SCAN+rVV10 single point of a molecule in our DFT code, with a search for lower electronic states (16 atoms): 26 s on 8 vCPUs (AMD EPYC).", "r²SCAN+rVV10 search for saddles and their ends in our DFT code, with the learned potential PET-MAD choosing the steps (160 atoms): 2,049 s on 16 vCPUs (AMD EPYC).", "search for the lowest product with the learned potential PET-MAD and D3(BJ) (160 atoms): 378 s on 16 vCPUs (Intel Xeon).", "rev-vdW-DF2 single point in our DFT code, with a search for lower electronic states, 2 runs (144 to 160 atoms): 159 to 447 s each on 16 vCPUs (AMD EPYC, AMD EPYC 9755).", "RPBE single point in our DFT code, with a search for lower electronic states, 2 runs (144 to 160 atoms): 130 to 351 s each on 16 vCPUs (AMD EPYC, AMD EPYC 9755).", "HSE06-D3(BJ) single point in our DFT code, with a search for lower electronic states (160 atoms): 52 s on one H100.", "rev-vdW-DF2 single point of a molecule in our DFT code, with a search for lower electronic states (16 atoms): 16 s on 8 vCPUs (AMD EPYC).", "RPBE single point of a molecule in our DFT code, with a search for lower electronic states (16 atoms): 11 s on 8 vCPUs (AMD EPYC).", "HSE06-D3(BJ) single point of a molecule in our DFT code, with a search for lower electronic states (16 atoms): 23 s on 8 vCPUs (AMD EPYC).", "HSE06-D3(BJ) single point in our DFT code, with a search for lower electronic states (144 atoms): 44 s on one H200.", "rev-vdW-DF2 single points on 3 structures in our DFT code, with a search for lower electronic states (160 atoms): 1,261 s on 16 vCPUs (Intel Xeon).", "RPBE single points on 3 structures in our DFT code, with a search for lower electronic states (160 atoms): 1,524 s on 16 vCPUs (Intel Xeon).", "HSE06-D3(BJ) single points on 3 structures in our DFT code, with a search for lower electronic states (160 atoms): 130 s on one H100.", "r²SCAN+rVV10 force constants by finite differences in our DFT code, 4 runs (144 to 160 atoms): 954 to 5,311 s each on 16 vCPUs (AMD EPYC, Intel Xeon).", "r²SCAN+rVV10 force constants by finite differences in our DFT code (16 atoms): 73 s on 8 vCPUs (AMD EPYC)."]}